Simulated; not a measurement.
{"formula": "Ag2Ga2Se3S", "space_group": "C2", "property": "orbital make-up of the electronic states", "method": {"name": "r²SCAN, with Löwdin's projections of the states", "program": "our DFT code", "known_error": "In our tests on 61 crystals, our DFT code and VASP agreed within 0.05 eV on a centre and 1 point on a share nine times in ten, but another choice of orbitals often changes a share by 10 to 60% of itself, and typically moves a centre by 0.1 eV, or by 0.3 for an early metal's d and 0.7 for a metal's p."}, "notes": ["Our DFT code projects the states on free atoms' orbitals, made orthogonal by Löwdin's method, and our own script averages over energy, so counts and shares are approximate.", "A shell's centre is the mean energy of the middle 80% of its filled states, over all its element's atoms, and its marks are the means around their 10% and 90% points. Its count includes its share of the bonds, so a formally empty shell has one too.", "The shares of the highest filled and the lowest empty state are means over any states that are degenerate with them. Those within 0.3 eV can differ, since a flatter band nearby can outweigh that state.", "These states are calculated without spin–orbit coupling, which would split Se 4p.", "The remaining notes are on the crystal's structure and ground state.", "r²SCAN puts Cu's and Ag's filled d levels too high, so such a compound's gap is typically 0.6 to 1.1 eV too narrow, and can close."], "caution": "Some of these results are doubtful; see the notes after them.", "values": {"filled_shells": {"Ag 4d": {"electrons_per_atom": 9.9, "centre_eV": -3.14, "lower_mark_eV": -4.2, "upper_mark_eV": -1.4}, "Ga 4s": {"electrons_per_atom": 1.0, "centre_eV": -7.62, "lower_mark_eV": -13.7, "upper_mark_eV": -4.1}, "Ga 4p": {"electrons_per_atom": 1.7, "centre_eV": null, "lower_mark_eV": null, "upper_mark_eV": -1.8}, "Se 4p": {"electrons_per_atom": 4.6, "centre_eV": -2.8, "lower_mark_eV": -5.5, "upper_mark_eV": -0.6}, "S 3p": {"electrons_per_atom": 4.7, "centre_eV": -3.33, "lower_mark_eV": -6.2, "upper_mark_eV": -0.8}}, "shares_within_0.3_eV_of_the_valence_band_top_percent": {"Se 4p": 56, "Ag 4d": 25, "S 3p": 14, "Ga 4p": 2, "the rest": 3}, "shares_within_0.3_eV_of_the_conduction_band_bottom_percent": {"Ga 4s": 26, "Se 4p": 14, "S 3p": 3, "Ag 4d": 2, "the rest": 56}, "shares_of_the_highest_filled_state_percent": {"Se 4p": 58, "Ag 4d": 23, "S 3p": 17, "the rest": 2}, "shares_of_the_lowest_empty_state_percent": {"Ga 4s": 28, "Se 4p": 8, "Ag 4d": 1, "S 3p": 1, "the rest": 63}}, "structure": {"cell": {"a": 12.29, "b": 6.012, "c": 5.885, "beta": 118.44}, "sites": [["Ag", "4c", 0.1138, 0, 0.827], ["Ga", "4c", 0.1246, 0.4961, 0.3762], ["Se", "2a", 0, 0.7206, 0], ["Se", "4c", 0.2428, 0.2357, 0.2697], ["S", "2b", 0, 0.3004, 0.5]], "relaxed_in": "r²SCAN", "starting_structure": "a calculated one from the Materials Project"}, "ground_state": {"method": "r²SCAN", "program": "our DFT code", "energy_above_hull_meV_per_atom": 2, "magnetic_order": "none"}, "notes_on_the_results": {"notes": ["Part of Ga 4p lies far down, among the s bands, which pull its lower mark down to −13.1 eV, and can pull its centre too, which comes out at −5.99 eV, so neither is given as a value.", "Energies are from the valence-band top, and states are counted down to −12 eV, or −17 for Ga 4s, Ga 4p, Se 4p and S 3p. A shell may have gaps between its marks, so its centre is a mean and needn't be a level. Weight in a distant band can pull a mark far out, and the centre too.", "The rest of the states lies in shells that aren't named, such as most elements' outer s, or in no orbital, as between the atoms. At the conduction-band bottom it is so large that the named shells are a poor description. Most metals' empty p shells aren't projected on, so their neighbours' counts and shares take in part of that weight."]}, "run_times": {"this_property": ["Our DFT code, r²SCAN single point with density of states (8 atoms, 5×5×5 k-mesh, 11×11×11 k-mesh for the density of states): 42 s on 16 vCPUs (AMD EPYC)."]}}